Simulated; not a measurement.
{"formula": "BaGdO3", "space_group": "R-3c", "property": "Mössbauer parameters", "of": {"nucleus": "155Gd"}, "method": {"name": "r²SCAN", "program": "dft", "known_error": "In our tests its isomer shifts missed 17 measured ones by 0.02 mm/s on average, of a range of 0.7."}, "notes": ["The parameters are for atoms at rest. Velocities are for the γ ray of 86.5 keV. The coupling is eQVzz, for the ground level's tabulated quadrupole moment Q of +1270 mb (Stone, IAEA, INDC(NDS)-0833, 2021).", "The isomer shift is against a source in SmPd₃, from the density at the nucleus by a straight line that is fitted to the measured shifts of 17 sites. Thirteen of those sites are in closely related silicides, and none is in an oxide. In our tests on three metals, Vzz was 0.4 to 1.6 times the measured one.", "Spin–orbit coupling is left out, which can move the gradients at and beside Gd. In our tests it moved some heavy elements' by next to nothing, and Bi's in Bi₂Se₃ by over half.", "The gradients are those of the magnetic state, whose order, uneven filling of the orbitals or slight distortion can give a site a gradient or an asymmetry that the structure's symmetry forbids.", "The remaining notes are on the crystal's structure and ground state.", "Without a U, r²SCAN can turn an insulating oxide or halide with moments into a metal.", "r²SCAN can choose the wrong magnetic order in a metal."], "values": {"sites": {"Gd": {"isomer_shift_mm_per_s": 0.1, "quadrupole_coupling_mm_per_s": 1.84, "Vzz_1e21_V_per_m2": 4.17, "asymmetry": 0, "Vzz_axis": "along c"}}}, "structure": {"cell": {"a": 6.223, "c": 14.969}, "sites": [["Ba", "6a", 0, 0, 0.25], ["Gd", "6b", 0, 0, 0], ["O", "18e", 0.4358, 0, 0.25]], "relaxed_in": "r²SCAN", "starting_structure": "a calculated one from the Alexandria database"}, "ground_state": {"method": "r²SCAN", "program": "dft", "energy_above_hull_meV_per_atom": 122, "magnetic_order": "ferromagnetic"}, "notes_on_the_results": {"notes": ["No hyperfine field is given, since in our tests at Eu and Gd its contact part was 3 to 8 times the whole measured field."]}, "run_times": {"this_property": ["r²SCAN single point with electric field gradients, 2 runs (10 atoms, spin-polarised): 26 s (11×11×11 k-mesh) and 62 s (2,646 k-points) on 16 vCPUs (AMD EPYC)."]}}